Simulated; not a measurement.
{"material": "amorphous SiO₂/largely crystalline HfO₂ with an oxide layer of Ho, at 3.6×10¹⁴ cations/cm²", "family": "thinner and thicker dipole layers between amorphous silica and largely crystalline hafnia", "design": {"dopant": "Ho", "codopant": null, "share": 50, "cations": 4}, "added_cations_1e14_per_cm2": {"Ho": 3.63}, "method": "Learned potentials made this structure. NEP89 quenched the two films, and PET-MAD relaxed them, and then, with every mass set to 25 u, melted the middle of the stack at 5000 K, held it at 3200 K for 4.5 ps, cooled it to 1400 K in 9 ps and then to 100 K, and relaxed it. r²SCAN in our DFT code at 500 eV (PAW, Γ point, dipole correction) then relaxed it for up to 12 steps, towards 0.12 eV/Å. Atoms tagged 0 stayed where the potentials put them, and those tagged 2 moved as one body. The undoped stacks' and crystalline oxides' values were calculated beforehand in our DFT code, with the same PAW files. A threshold shift is the vacuum step of a blank, which is the same stack with a layer of HfO₂, less this stack's. The learned potential is poor for open 4f shells, so it melted Y in place of Ho, and only the DFT relaxation tells the two apart. There Ho is trivalent, with its 4f electrons held in the core, so their levels are left out of the gap. The blank's layer has as many cations as this one. What HSE06 adds to the blank is taken from a blank with eight. No cell was tested for whether bonds still join the silica to the hafnia.", "check_against_measurements": "At this dose the method failed its check. With La, Al and Y, mean shifts from the blank were 0.165 V off, where predicting no shift gives 0.166, though the three came out in the measured order. From the stack with no layer, which wasn't the check's zero, they were 0.05 V off. The measured values were interpolated or scaled from other doses, and the other elements and quantities are unchecked at this one. No measured shift was compared for Ho.", "limits": "There is no silicon channel, gate metal or fixed charge, and the layer was put at the interface by hand. The potentials have no explicit long-range electrostatics. PET-MAD's energies favour large dipoles more than r²SCAN's do, so it probably exaggerates differences between layers. The slab's free faces can set its gap. The melt's height is fixed by an assumed volume for each oxide, which the added thickness mostly repeats.", "note": "This is one small glass. Its step scatters from glass to glass by 0.6 to 1.2 V, depending on the layer, so only the mean of many is a prediction. A state's shares are as our DFT code divides it among the atoms, and another division would give other shares.", "caution": "Some of these results are doubtful; see the notes after them.", "zero_of_the_shifts": "The blank only adds HfO₂ to HfO₂, which should shift nothing, yet its vacuum step lies 0.21 ± 0.05 V from that of the stack with no layer, for an unknown cause. So the zero of these shifts is unsure by about that much, and those from the blank were mostly more negative than the measured ones. This layer's mean shift is negative from the blank and positive from the stack with no layer, so the calculation doesn't show which way it moves a threshold.", "threshold_shift_of_all_cells_V": {"mean": -0.063, "standard_error": 0.062, "cells": 128, "mean_from_the_stack_with_no_layer": 0.15}, "r2SCAN": {"vacuum_step_hafnia_less_silica_eV": -0.679, "slab_gap_eV": 4.21, "highest_filled_state_shares": {"O": 0.95, "Si": 0.0, "Hf": 0.05, "Ho": 0.0}, "lowest_empty_state_shares": {"O": 0.53, "Si": 0.03, "Hf": 0.38, "Ho": 0.07}, "threshold_shift_V": -0.51, "largest_force_left_eV_per_angstrom": 0.092, "dopants": {"Ho": {"effective_coordination_number": 4.81, "oxygen_bond_angstrom": 2.237, "share_of_its_oxygens_on_Si": 0.59, "share_of_its_oxygens_on_Hf": 0.59}}, "Si_O_Si_bridges": 41, "oxygens_on_one_Si": 14, "O_O_bonds": 0}, "structure_from_the_learned_potentials": {"cell_angstrom": [10.5, 10.5, 28.0], "elements": "O O Si O O O O O O O Si O O O Si Si O O Si Si O O Si Si O O Si O Si Si O Si Si Si Si Si O Si Si O Si O Si O O O O O Si O O O O O O Si O O O O O O O Si O O Si O O O O O O Hf Hf Hf O O O Hf O O O O O Hf O O O Hf Hf Hf O O O Hf O O O O O Hf O O O O O O O Hf O O O O Hf O Hf O O Hf Hf O O O Hf O O O O O Hf O Hf Hf Hf Hf O Hf O O O Hf O Hf Ho O O Ho Ho Ho O O O O", "tags": "1010001011010010111101101000001110001111111110101111000010000010000101112211222121112211111212222121121221212212111112122111222222211112111222211111111111", "positions_angstrom": [[8.411, 8.864, 10.074], [10.096, 2.97, 6.157], [1.1, 8.566, 10.728], [10.276, 7.886, 8.281], [8.275, 9.634, 7.637], [0.673, 5.413, 7.399], [8.652, 5.318, 10.224], [6.567, 9.819, 5.492], [1.189, 7.124, 9.975], [10.467, 1.764, 13.493], [7.968, 6.648, 6.506], [7.432, 4.524, 15.668], [10.433, 0.871, 7.702], [6.603, 4.826, 8.498], [1.041, 4.74, 16.739], [10.237, 1.318, 6.147], [5.866, 3.498, 13.686], [9.699, 3.024, 11.18], [7.097, 3.809, 12.67], [2.306, 4.814, 11.118], [8.426, 7.992, 5.65], [3.858, 1.012, 10.896], [7.625, 5.787, 14.648], [3.906, 7.888, 8.056], [3.388, 6.056, 11.108], [9.047, 0.356, 5.523], [1.273, 0.52, 8.533], [5.052, 3.951, 6.677], [8.095, 9.594, 6.024], [8.754, 8.41, 8.589], [7.991, 5.086, 13.202], [4.624, 7.158, 10.908], [3.332, 2.162, 9.938], [2.573, 0.771, 5.993], [4.541, 2.48, 7.128], [5.128, 10.182, 6.158], [2.157, 8.713, 11.953], [9.41, 1.897, 12.301], [8.831, 9.4, 11.538], [10.145, 8.994, 16.861], [6.998, 5.183, 10.044], [7.825, 8.99, 12.679], [1.896, 5.12, 14.069], [3.201, 3.558, 10.709], [1.734, 4.496, 12.598], [2.347, 10.496, 7.429], [1.402, 3.41, 17.543], [4.578, 6.407, 7.908], [9.865, 4.197, 10.085], [0.91, 4.729, 10.204], [6.043, 6.404, 10.536], [6.695, 3.962, 11.121], [7.896, 7.128, 8.075], [5.435, 1.147, 6.839], [3.135, 2.264, 6.331], [9.962, 4.317, 7.12], [9.118, 0.501, 11.54], [4.354, 2.448, 8.734], [2.32, 7.533, 7.818], [6.473, 6.124, 6.149], [8.878, 5.3, 6.396], [1.109, 0.936, 5.312], [4.164, 8.185, 9.657], [0.96, 6.769, 8.293], [9.624, 3.639, 8.566], [4.681, 8.892, 7.043], [5.628, 5.337, 7.3], [1.852, 1.81, 9.306], [3.78, 10.468, 5.233], [10.285, 8.658, 11.784], [3.44, 4.992, 14.506], [1.075, 9.845, 9.692], [5.746, 5.631, 20.756], [7.0, 2.129, 22.337], [8.468, 3.982, 17.572], [5.475, 2.198, 18.52], [8.469, 5.634, 20.943], [5.746, 2.13, 20.755], [5.708, 0.381, 22.712], [3.428, 7.353, 17.175], [5.707, 7.386, 22.712], [7.724, 10.344, 15.332], [2.936, 1.541, 16.079], [10.021, 5.327, 16.915], [0.454, 3.882, 22.704], [9.585, 7.382, 21.23], [5.046, 10.37, 14.256], [9.84, 7.573, 19.085], [6.898, 3.64, 18.729], [3.604, 10.274, 15.644], [8.659, 0.134, 17.12], [7.002, 9.128, 22.337], [8.331, 2.203, 16.618], [3.221, 2.132, 20.952], [5.749, 9.127, 20.754], [9.583, 3.882, 21.229], [0.454, 0.381, 22.704], [5.382, 2.807, 16.457], [8.47, 9.131, 20.944], [2.099, 5.902, 16.822], [6.856, 0.648, 18.074], [4.333, 7.384, 21.242], [8.445, 7.085, 15.169], [8.15, 7.38, 22.76], [2.895, 3.882, 22.764], [1.798, 0.373, 18.706], [5.707, 3.884, 22.712], [4.824, 5.767, 16.952], [8.148, 3.882, 22.756], [1.745, 9.131, 22.337], [9.671, 3.473, 19.034], [0.453, 7.382, 22.704], [6.081, 6.344, 14.528], [0.107, 1.147, 16.568], [5.779, 5.459, 18.715], [4.447, 3.894, 19.106], [1.209, 1.819, 15.137], [0.496, 5.626, 20.748], [7.615, 5.937, 17.983], [1.747, 5.63, 22.336], [7.002, 5.632, 22.337], [2.282, 8.035, 18.53], [4.592, 0.421, 19.107], [2.131, 0.089, 14.123], [9.584, 0.383, 21.231], [3.218, 9.134, 20.951], [2.894, 0.382, 22.767], [3.219, 5.633, 20.95], [0.493, 2.13, 20.75], [8.15, 0.38, 22.759], [4.334, 0.383, 21.243], [9.672, 0.373, 18.995], [8.992, 7.298, 17.338], [0.614, 1.918, 18.623], [5.848, 9.365, 18.602], [4.335, 3.884, 21.24], [1.176, 6.528, 14.123], [5.136, 4.588, 15.352], [4.913, 7.394, 18.968], [0.495, 9.127, 20.749], [8.466, 2.131, 20.943], [1.747, 2.131, 22.336], [2.893, 7.382, 22.765], [0.741, 9.18, 18.692], [6.635, 8.646, 14.328], [7.605, 8.76, 17.688], [1.112, 4.047, 15.132], [3.828, 10.03, 12.324], [1.025, 8.58, 14.004], [6.872, 1.842, 15.057], [2.64, 8.48, 15.602], [7.963, 2.409, 12.98], [4.787, 9.088, 16.884], [4.913, 8.134, 12.171]]}, "structure_after_r2SCAN": {"cell_angstrom": [10.5, 10.5, 28.0], "elements": "O O Si O O O O O O O Si O O O Si Si O O Si Si O O Si Si O O Si O Si Si O Si Si Si Si Si O Si Si O Si O Si O O O O O Si O O O O O O Si O O O O O O O Si O O Si O O O O O O Hf Hf Hf O O O Hf O O O O O Hf O O O Hf Hf Hf O O O Hf O O O O O Hf O O O O O O O Hf O O O O Hf O Hf O O Hf Hf O O O Hf O O O O O Hf O Hf Hf Hf Hf O Hf O O O Hf O Hf Ho O O Ho Ho Ho O O O O", "tags": "1010001011010010111101101000001110001111111110101111000010000010000101112211222121112211111212222121121221212212111112122111222222211112111222211111111111", "positions_angstrom": [[8.378, 8.859, 10.047], [10.096, 2.97, 6.157], [1.061, 8.583, 10.757], [10.276, 7.886, 8.281], [8.275, 9.634, 7.637], [0.673, 5.413, 7.399], [8.672, 5.358, 10.198], [6.567, 9.819, 5.492], [1.178, 7.15, 9.988], [10.487, 1.729, 13.379], [7.968, 6.648, 6.506], [7.265, 4.456, 15.408], [10.433, 0.871, 7.702], [6.603, 4.826, 8.498], [0.85, 4.627, 16.402], [10.237, 1.318, 6.147], [5.768, 3.344, 13.41], [9.755, 3.082, 11.158], [7.054, 3.68, 12.484], [2.29, 4.918, 10.95], [8.426, 7.992, 5.65], [3.8, 1.063, 10.921], [7.483, 5.702, 14.38], [3.906, 7.888, 8.056], [3.43, 6.099, 10.987], [9.047, 0.356, 5.523], [1.273, 0.52, 8.533], [5.052, 3.951, 6.677], [8.095, 9.594, 6.024], [8.754, 8.41, 8.589], [7.918, 4.984, 12.978], [4.663, 7.19, 10.874], [3.306, 2.198, 9.929], [2.573, 0.771, 5.993], [4.541, 2.48, 7.128], [5.128, 10.182, 6.158], [2.103, 8.698, 11.978], [9.43, 1.893, 12.201], [8.796, 9.439, 11.485], [10.07, 8.772, 16.439], [7.026, 5.194, 10.016], [7.713, 9.071, 12.554], [1.765, 5.218, 13.853], [3.165, 3.61, 10.672], [1.54, 4.738, 12.354], [2.347, 10.496, 7.429], [1.07, 3.132, 16.987], [4.578, 6.407, 7.908], [9.884, 4.239, 10.048], [0.933, 4.773, 9.981], [6.087, 6.414, 10.56], [6.706, 3.864, 10.933], [7.896, 7.128, 8.075], [5.435, 1.147, 6.839], [3.135, 2.264, 6.331], [9.962, 4.317, 7.12], [9.136, 0.526, 11.392], [4.354, 2.448, 8.734], [2.32, 7.533, 7.818], [6.473, 6.124, 6.149], [8.878, 5.3, 6.396], [1.109, 0.936, 5.312], [4.221, 8.225, 9.634], [0.96, 6.769, 8.293], [9.624, 3.639, 8.566], [4.681, 8.892, 7.043], [5.628, 5.337, 7.3], [1.843, 1.828, 9.277], [3.78, 10.468, 5.233], [10.228, 8.688, 11.783], [3.315, 4.989, 14.226], [1.067, 9.858, 9.699], [5.585, 5.445, 20.406], [6.84, 1.943, 21.988], [8.316, 3.805, 17.235], [5.289, 2.029, 18.15], [8.308, 5.447, 20.593], [5.586, 1.944, 20.406], [5.548, 0.194, 22.363], [3.3, 7.176, 16.97], [5.546, 7.2, 22.362], [7.599, 10.168, 15.037], [2.869, 1.457, 16.066], [9.842, 5.204, 16.588], [0.293, 3.696, 22.354], [9.424, 7.195, 20.881], [4.952, 10.374, 14.159], [9.717, 7.405, 18.733], [6.742, 3.45, 18.369], [3.504, 10.206, 15.568], [8.522, -0.012, 16.758], [6.842, 8.942, 21.988], [8.202, 2.051, 16.251], [3.06, 1.946, 20.602], [5.588, 8.94, 20.404], [9.423, 3.695, 20.88], [0.294, 0.195, 22.355], [5.263, 2.68, 16.105], [8.31, 8.944, 20.594], [1.981, 5.683, 16.672], [6.668, 0.499, 17.65], [4.172, 7.198, 20.892], [8.263, 7.017, 14.889], [7.99, 7.193, 22.411], [2.735, 3.695, 22.414], [1.649, 0.178, 18.4], [5.547, 3.698, 22.363], [4.701, 5.608, 16.644], [7.987, 3.695, 22.406], [1.585, 8.944, 21.988], [9.54, 3.298, 18.687], [0.293, 7.195, 22.355], [5.938, 6.226, 14.194], [-0.026, 0.888, 16.264], [5.652, 5.274, 18.388], [4.29, 3.714, 18.755], [1.161, 1.826, 15.064], [0.336, 5.439, 20.398], [7.479, 5.782, 17.703], [1.586, 5.443, 21.986], [6.842, 5.445, 21.987], [2.153, 7.806, 18.349], [4.439, 0.224, 18.729], [2.102, 0.063, 14.056], [9.423, 0.196, 20.882], [3.058, 8.948, 20.602], [2.734, 0.196, 22.417], [3.059, 5.447, 20.6], [0.333, 1.943, 20.4], [7.989, 0.194, 22.409], [4.174, 0.196, 20.893], [9.522, 0.185, 18.658], [8.83, 7.138, 17.015], [0.432, 1.696, 18.314], [5.744, 9.194, 18.275], [4.174, 3.698, 20.891], [1.062, 6.617, 14.086], [5.01, 4.474, 15.03], [4.76, 7.216, 18.656], [0.335, 8.94, 20.4], [8.306, 1.944, 20.594], [1.587, 1.945, 21.986], [2.732, 7.195, 22.415], [0.622, 8.965, 18.348], [6.421, 8.528, 14.056], [7.52, 8.633, 17.422], [0.975, 4.073, 14.793], [3.691, 10.048, 12.296], [0.789, 8.646, 14.142], [6.668, 1.616, 14.75], [2.421, 8.479, 15.601], [7.944, 2.321, 12.846], [4.748, 8.822, 16.548], [4.894, 8.164, 12.163]]}, "notes_on_the_results": {"known_limit": "Where our DFT code holds a lanthanide's 4f shell in the core, it uses pslibrary's PAW files with an added f projector. That projector was set by agreement with VASP, so a repeat in VASP isn't wholly independent. "}, "run_times": ["melt and quench of 2 cells with the learned potential PET-MAD, 64 runs (154 atoms): 1,901 to 5,498 s each on 4 vCPUs (AMD EPYC, Intel Xeon).", "r²SCAN relaxation in our DFT code, 128 runs (154 atoms): 103 to 530 s each on 16 vCPUs (AMD EPYC, Intel Xeon).", "HSE06 single point in our DFT code, 4 runs (154 atoms): 610 to 1,066 s each on 16 vCPUs (AMD EPYC, Intel Xeon)."]}